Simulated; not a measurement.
{"formula": "LaNdS2F2", "space_group": "P4mm", "property": "refractive index and optical absorption", "method": {"name": "r²SCAN by independent particles, moved to HSE06's gap, without excitons, local fields, phonons or spin–orbit coupling", "program": "our DFT code", "known_error": "We have no test with 4f electrons held in the core, and in our tests on 54 other crystals with direct gaps over 1.2 eV, it missed the refractive index measured below the gap by 3% on average."}, "notes": ["The 4f electrons of Nd are held in the core, so every transition from or to them is missing, and the real crystal can absorb light below these onsets. r²SCAN misplaces the f levels of La, so the transitions from or to them are unreliable.", "The onsets share the error of HSE06's gap. In our tests on six semiconductors with 4f electrons in the core, HSE06's gap was narrower than the measured one, mostly an edge of absorption, by 0.35 eV on average and by up to 0.6.", "The remaining notes are on the crystal's structure and ground state.", "Nd is calculated as trivalent, with its 4f electrons held in the core, so their moment and levels are left out. Its PAW file is pslibrary's, regenerated with an added f projector that was set by agreement with VASP.", "The gap in r²SCAN is typically 20 to 30% too narrow, by our tests."], "structure": {"cell": {"a": 4.001, "c": 6.955}, "sites": [["La", "1a", 0, 0, 0], ["Nd", "1b", 0.5, 0.5, 0.4582], ["S", "1a", 0, 0, 0.5758], ["S", "1b", 0.5, 0.5, 0.876], ["F", "2c", 0.5, 0, 0.2323]], "relaxed_in": "r²SCAN", "starting_structure": "a calculated one from the Open Quantum Materials Database"}, "values": {"refractive_index_at_long_wavelengths": 2.29, "electronic_permittivity": 5.26, "refractive_index_at_589_nm": 2.4, "refractive_index_at_589_nm_by_polarisation": {"across c": 2.46, "along c": 2.27}, "birefringence_at_long_wavelengths": 0.151, "birefringence_at_589_nm": 0.196, "abbe_number": null, "onset_of_direct_absorption_at_1_per_μm_eV": 2.9, "onset_above_band_gap_eV": 0.62, "onset_of_direct_absorption_at_10_per_μm_eV": 4.33, "direct_absorption_at_589_nm_per_μm": 0, "efficiency_of_an_ideal_solar_cell_0.5_μm_thick_by_direct_absorption_percent": 6.8}, "ground_state": {"method": "r²SCAN", "program": "our DFT code", "energy_above_hull_meV_per_atom": 6, "magnetic_order_without_4f_moments": "none"}, "notes_on_the_results": {"notes": ["Every transition is moved up by 0.47 eV, which makes the least direct gap 2.28 eV, as in HSE06. That is also its band gap.", "The transition across r²SCAN's least direct gap, at Γ, is forbidden or nearly so: its Kane energy 2|p|²/m is under 0.01 eV. The first transition at that point whose mean Kane energy is 1 eV or more lies 1.34 eV higher.", "Direct absorption that is under 1 per μm, but can still matter in a thick piece, begins at the least direct gap of 2.28 eV.", "Some polarisation reaches 1 per μm at 2.78 eV, and at 4.09 eV all of them do, a spread of 1.31 eV. By axis, it is first reached at 2.78 eV across c and 4.09 eV along c.", "Up to 9 eV, the mean ε₂, smoothed by 0.1 eV, has a peak of 10 at 7.0 eV.", "The mean index rises by 0.0948 from 656 to 486 nm, for an Abbe number of 14.8, which doesn't count, since the crystal absorbs at or near those wavelengths.", "Sunlight (AM1.5G) offers 9.3 mA/cm² above the band gap of 2.28 eV, of which a film 500 nm thick on a mirror, with no reflection at its front, absorbs 3.8. With only the radiative loss of a perfect absorber with that gap, a film's efficiency would be 6.8%."]}, "run_times": {"this_property": ["Our DFT code, HSE06 single point with band energies (6 atoms, 108 k-points, bands at 1 k-point): 31 s on 16 vCPUs (Intel Xeon).", "Our DFT code, r²SCAN single point with independent-particle optics (6 atoms, 150 k-points, 75-point k-mesh for the optics, 64 bands, k·p interpolation between the k-points): 37 s on 4 vCPUs (Intel Xeon).", "Our DFT code, r²SCAN single point with independent-particle optics (6 atoms, 150 k-points, 1 k-point for the optics, 28 empty bands): 17 s on 4 vCPUs (Intel Xeon).", "Together these used 12 vCPU-minutes."]}}